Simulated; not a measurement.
{"fragment": "NiF", "formula": "NiF", "face": "NiSi(111)", "about": "Part of a network of reactions for the thermal atomic layer deposition of NiSi on itself. The slab was cut from the crystal at rev-vdW-DF2's lattice (a = 5.156, b = 3.364, c = 5.600 Å), and is 8.2 Å thick, with its lowest 57% of atoms held and Ni and Si outermost. In rev-vdW-DF2 it had the lowest surface energy, by only 1 to 3%, of 39 endings of 9 low-index faces that aren't polar, each in its smallest cell, at chemical potentials midway between those of the film's equilibria with its two neighbouring solids. In rev-vdW-DF2's tests of this slab with Cl, CO and an adatom, a finer k-mesh than the energies' moved an energy of adsorption by up to 0.01 eV (0.8%), a wider cell (where the site was the same) by 0.009 eV (0.7%), and more held layers by 0.03 eV (2.3%), where the percentages are of those energies' mean size.", "method": "Plane-wave PAW DFT. rev-vdW-DF2 made the structures and vibrations, from starts that learned potentials proposed, and r²SCAN+rVV10, optB88-vdW and RPBE are single points on those structures. optB88-vdW is close kin to rev-vdW-DF2, so their agreement shows little, and RPBE has no dispersion, so it binds large fragments too weakly. A star marks what is adsorbed. Each fragment is alone in its cell on a clean face, where a film that grows is crowded and rough. Energies are electronic, with no zero-point energy unless they say so. The slab is Ni42Si48, with its lowest 51 atoms held, in a cell of 1.16 nm² by 22.5 Å, with a dipole correction. Its k-mesh is 2×2 shifted for structures and 3×3 shifted for energies, which are extrapolated from a Gaussian smearing of 0.2 eV. Each energy had a search for lower electronic states. rev-vdW-DF2's also tested for a magnet, and the other methods have spin only where it found one. Free molecules and solids were relaxed in rev-vdW-DF2 too, in cells and meshes of their own, and each method has one cutoff for them and the slab. Atoms count as bonded within 1.22 times the sum of their covalent radii plus 0.1 Å, and hollows of different stacking aren't told apart. Wavenumbers are with the slab held still, so by the reduced mass the stretch of a bond to one of its atoms is too low, by up to about half where that atom is much the lighter.", "search": "The learned potential PET-MAD relaxed 40 starts, which were made by docking it at random sites. It then tried 16 changes to the lowest. Another learned potential relaxed 48 more starts. DFT relaxed 5 of the proposed structures. Its state came from none of those searches' starts, but from a second search or a saddle's descent.", "known_errors": ["Against 9 binding energies of H, O and small molecules on Ru, Rh and Ir, derived from measurements, the mean absolute error was 0.33 eV (29% of the mean size) in rev-vdW-DF2, 0.49 (43%) in r²SCAN+rVV10, 0.33 (29%) in optB88-vdW and 0.29 (25%) in RPBE. In rev-vdW-DF2, all of them were too strong. RPBE's error is mostly that of NH₃ and two alkanes, which it binds too weakly or not at all. In rev-vdW-DF2, 7 differences between them of over 0.2 eV (0.61 on average) were 25% off, and 100% had the right sign. So rev-vdW-DF2 missed our pass mark (0.2 eV and 25%, with differences under 50% off and 85% right in sign). Trends between faces are barely tested. No measured case had a halogen, a precursor or a large ligand, or was on Mo or a compound.", "In all 26 whole reactions that were checked against tabulated enthalpies (of metal halides, carbonyls and RuO₄), all four methods put the way from the gaseous precursor to the film too far uphill, by a mean 1.6 to 1.9 eV a molecule (47% to 57% of the mean size). Their spread doesn't show this error, and how it's shared among the steps is unknown.", "A random 75 early fragments were searched again, about three times as hard and from another seed. In rev-vdW-DF2 that found a state over 0.1 eV lower (3% of a mean formation energy) in 6 of them, by at most 0.8 eV. The larger ones among them had had about 50 to 65 starts on PET-MAD, where later ones have 112."], "first_starts_that_became_something_else_on_PET-MAD": {"Ni* + F*": 17}, "formation_energy_eV": {"reaction": "Ni(solid) + HF(g) → NiF* + 0.5 H2(g)", "rev-vdW-DF2": -1.26, "r²SCAN+rVV10": -1.38, "optB88-vdW": -1.34, "RPBE": -1.12, "range": "0.26 eV, 20% of their mean size (0.12 eV without RPBE)", "signs": "agree"}, "in_rev-vdW-DF2": {"bonded": "Ni to 3 Ni and 3 Si; F to 1 Si", "bonds_to_the_slab_Å": {"Ni1–Si(s)": [2.25, 2.27, 2.28], "Ni1–Ni(s)": [2.42, 2.64, 2.72], "F2–Si(s)": [1.71]}, "bader_charge_e": -0.99, "bader_charges_e": {"Ni1": -0.16, "F2": -0.83}, "work_function_eV": {"clean": 4.92, "with_it": 5.09}, "d_band_centre_of_the_bonded_atoms_when_clean_eV": -2.14, "largest_move_of_a_slab_atom_Å": 0.49, "poses_and_their_eV_above_it_on_the_structures_mesh": [["Ni to 3 Ni and 3 Si; F to 1 Si", 0.0], ["Ni to 2 Ni and 3 Si; F to 1 Si", 0.07], ["Ni to 1 Ni and 3 Si; F to 1 Si", 0.21]], "structure_Å": "Ni1 0.00 0.00 0.43; F2 -0.87 -1.61 1.76; Ni(s) 0.70 -1.69 -1.58; Ni(s) 1.23 0.96 -1.43; Si(s) -0.81 1.83 -0.60; Si(s) -1.21 -1.90 0.11; Ni(s) -2.54 0.15 -0.29; Si(s) 2.12 -0.74 0.07"}, "doubts": ["Some of these results are doubtful; see the notes after them."], "notes_on_the_results": {"doubts": ["In DFT 2 of its 5 starts didn't stay whole, and the lowest of those became Ni* + F*, so this minimum may be a high and short-lived one, whose energy is no guide to how strongly the face binds it."]}, "run_times": ["a search for a fragment's poses with the learned potential PET-MAD (92 atoms): 260 s on 16 vCPUs (AMD EPYC).", "relaxations with a learned potential, and not DFT (92 atoms): 8 s on one shared H100.", "rev-vdW-DF2 relaxation of a slab, 6 runs (90 to 92 atoms): 40 to 276 s each on 16 vCPUs (AMD EPYC).", "rev-vdW-DF2 single point on a slab, with a search for lower electronic states, 4 runs (90 to 92 atoms): 17 to 485 s each on 16 vCPUs (AMD EPYC, Intel Xeon).", "r²SCAN+rVV10 single point on a slab, with a search for lower electronic states, 2 runs (90 to 92 atoms): 106 to 662 s each on 16 vCPUs (AMD EPYC, Intel Xeon).", "optB88-vdW single point on a slab, with a search for lower electronic states, 2 runs (90 to 92 atoms): 37 to 45 s each on 16 vCPUs (AMD EPYC).", "RPBE single point on a slab, with a search for lower electronic states, 2 runs (90 to 92 atoms): 27 to 133 s each on 16 vCPUs (AMD EPYC, Intel Xeon).", "rev-vdW-DF2 force constants of an adsorbate by finite differences in the DFT code (92 atoms): 461 s on 16 vCPUs (Intel Xeon)."]}